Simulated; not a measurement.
{"formula": "Cr2.5W2.5Si3", "space_group": "I4/mcm", "property": "random alloy", "of": {"alloy": "(Cr1-xWx)5Si3", "x": 0.5}, "method": {"name": "r²SCAN on a special quasirandom cell of 64 atoms, at 0 K and without the entropy of mixing", "program": "The DFT code, and icet 4.0 for the arrangement", "known_error": "We have no test on such alloys, and in our tests on eight alloys of two metals, the mixing energy missed the measured or fitted one by 17 meV per atom on average, and by 48 in Cu–Au."}, "notes": ["In our tests on metals, r²SCAN made strong magnets' moments 14% too large on average, and gave moments to many that have no magnetic order, which can also shift a mixing energy.", "In so small a cell the nearest of the shared sites are filled in an ordered way, and not at random.", "Cr is spread evenly over 2 kinds of site, though real atoms may prefer one.", "The formation energy is relative to bcc W, antiferromagnetic bcc Cr and diamond Si.", "r²SCAN puts the magnetic metals Cr, Fe and Co too low in energy beside many of their compounds, so one that has been made can seem unstable, most of all where that element is among its competing phases. In our tests, the formation energies of CoSb, Co₂P, Zr₂Co, HfCo₂, FeGe, FeSi and Cr₃Si lay about 0.1 to 0.2 eV per atom above measured ones, but those of Pt's alloys with Cr or Fe (CrPt₃, FePt, FePt₃ and Fe₃Pt) lay about as far below."], "structure": {"cell": {"a": 9.458, "c": 4.807}, "sites": [[{"Cr": 0.5, "W": 0.5}, "4b", 0, 0.5, 0.25], [{"Cr": 0.5, "W": 0.5}, "16k", 0.0771, 0.2237, 0], ["Si", "4a", 0, 0, 0.25], ["Si", "8h", 0.1651, 0.6651, 0]], "relaxed_in": "r²SCAN", "starting_structure": "one between the relaxed Cr5Si3 and W5Si3, both begun in the structure of Cr5Si3, which is a measured one from the Crystallography Open Database"}, "values": {"mixing_energy_meV_per_atom": 6.2, "interaction_parameter_eV_per_shared_site": 0.039, "formation_energy_eV_per_atom": -0.168, "net_spin_moment_μB_per_atom": null, "mean_sizes_of_spin_moments_in_atomic_spheres_μB": {"W": 0.06, "Cr": 1.79}, "density_g_per_cm3": 10.41, "volume_Å3_per_atom": 13.44, "volume_above_vegards_law_percent": 1.7}, "ground_state": {"method": "r²SCAN", "program": "dft", "energy_above_hull_meV_per_atom": 29}, "notes_on_the_results": {"notes": ["Among measured and predicted phases the hull is of Cr5Si3 (P6_3/mcm), W2Si (Fddd) and W3Si4 (I4/mmm), and lies 23 meV per atom below the end members in this structure, from which the mixing energy is taken.", "The mixing energy takes the end members on the cell's own k-points, and would be 6.2 meV per atom with them on their usual meshes. In our tests on small cells of metals, the k-points left errors of up to 4 meV per atom in the mixing energy.", "The cell's spins were started in the antiferromagnetic order that was found for Cr5Si3. No other start was tried, so a lower state may exist, and a real alloy's spins may be disordered. The mixing energy is taken from each end member's own lowest state, which for W5Si3 has no moments.", "The cell's net moment of 0.01 μB per atom doesn't count as a value, since it depends on how this one arrangement shares the atoms between the two directions of spin.", "The structure is the supercell's average, in Cr5Si3's symmetry, and the atoms lie up to 0.14 Å from its sites. A learned potential took the relaxation's first steps, and DFT finished it.", "The Cr₅Si₃ on the hull lies 29 meV per atom below a measured form, which is in space group I4/mcm (COD 1527284)."]}, "run_times": {"this_property": ["r²SCAN single point, 3 runs (16 atoms): from 9 s (320 k-points, light settings) to 18 s (45 k-points, spin-polarised) on 4 vCPUs, summing to 43 s.", "r²SCAN single point, 40 runs (spin-polarised): from 7 s (16 atoms, 256 k-points, light settings) to 82 s (16 atoms, 320 k-points, light settings) on 16 vCPUs, summing to 17 min.", "r²SCAN relaxation (16 atoms, 192 k-points, spin-polarised, 8 steps): 2.6 min on 4 vCPUs (Intel Xeon Platinum 8259CL).", "r²SCAN relaxation, 10 runs (16 atoms, spin-polarised): from 21 s (180 k-points, 8 steps) to 1.7 min (192 k-points, 7 steps) on 16 vCPUs (AMD EPYC), summing to 6.8 min.", "r²SCAN single point, 43 runs (16 atoms, 320 k-points, spin-polarised, light settings): 20 s to 17 min each on 16 vCPUs, summing to 3.7 h.", "r²SCAN single point, 11 runs (16 atoms, 320 k-points, spin-polarised, light settings): 4.5 to 13 min each on 32 vCPUs, summing to 69 min.", "r²SCAN single point, with its SCF unconverged, 11 runs (16 atoms, 320 k-points, spin-polarised, light settings): 6.9 to 12 min each on 16 vCPUs (AMD EPYC), summing to 1.7 h.", "r²SCAN single point with band energies (16 atoms, 540 k-points, bands at 314 k-points, spin-polarised): 54 s on 16 vCPUs (AMD EPYC).", "The learned potential PET-MAD, first guess at the structure, which DFT may not use (16 atoms): 11 s on 4 vCPUs (AMD EPYC).", "r²SCAN single point, 6 runs (16 atoms): from 12 s (45 k-points, spin-polarised) to 26 s (192 k-points, spin-polarised, light settings) on 4 vCPUs (AMD EPYC), summing to 1.7 min.", "r²SCAN single point, 3 runs: from 33 s (16 atoms, 480 k-points) to 8.2 min (64 atoms, 120 k-points, spin-polarised) on 16 vCPUs (AMD EPYC), summing to 10 min.", "r²SCAN relaxation, 4 runs: from 8 s (16 atoms, 81 k-points, 5 steps) to 9.4 min (64 atoms, 48 k-points, spin-polarised, 6 steps) on 16 vCPUs (AMD EPYC), summing to 9.8 min.", "r²SCAN single point with band energies (16 atoms, 192 k-points, bands at 129 k-points): 13 s on 16 vCPUs (AMD EPYC).", "The learned potential PET-OMat, relaxations of the shaken end members, with the choice of their supercell (64 atoms): 24 s on 4 vCPUs (AMD EPYC).", "icet and the learned potential PET-OMat, search for a special quasirandom structure, and its relaxation to start DFT from (64 atoms): 33 s on 4 vCPUs (AMD EPYC).", "Together these used 135 vCPU-hours.", "Its runs, timed or not, include those on its pure end members."]}}